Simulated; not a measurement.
{"formula": "CaLaPdSn2", "space_group": "C2/m", "property": "optical response and colour of a metal", "method": {"name": "r²SCAN", "program": "dft", "known_error": "In our tests on 21 metals, its reflectance near 633 nm missed the measured one by 4 percentage points in the median, but by 19 to 28 in copper, TiN and AuAl₂, and in an earlier test by 38 in VN."}, "notes": ["The spectrum is that of independent particles, without local fields or spin–orbit coupling. The free electrons' damping isn't calculated, but taken as 0.1 eV. The transitions between bands are smeared by 0.1 eV, and their lifetimes, which would smooth peaks and dips, are left out.", "A reflectance is a flat surface's at normal incidence, and the colour is that of its mirror reflection in daylight. They and ε are means over polarisations. The film is free-standing and has that mean ε, and the sunlight is AM1.5G. The sphere is far smaller than the wavelength, and a value for a range is a mean over photon energy.", "r²SCAN misplaces the f levels of La, so the transitions from or to them are unreliable.", "The lowest plasmon is taken as the first energy at which ε₁ rises through zero with an ε₂ under 2, or under 5 if that zero is sharp. The strongest peak of energy loss can lie far higher. Over 8 eV ε₁ often grazes zero, so the plasmon can be many eV wide, and another zero could have counted. Its energy hasn't been tested against measurement."], "structure": {"cell": {"a": 11.242, "b": 4.754, "c": 11.4, "beta": 118.1}, "sites": [["Ca", "4i", 0.1829, 0, 0.1103], ["La", "4i", 0.0085, 0, 0.3286], ["Pd", "4i", 0.2723, 0, 0.6528], ["Sn", "4i", 0.3506, 0, 0.4411], ["Sn", "4i", 0.4813, 0, 0.1188]], "relaxed_in": "r²SCAN", "starting_structure": "a calculated one from the Open Quantum Materials Database"}, "values": {"unscreened_plasma_energy_of_free_electrons_eV": 2.72, "least_unscreened_plasma_energy_over_polarisations_eV": 2.38, "polarisation_of_plasmon_and_onset": "in the direction in which the crystal conducts best", "lowest_plasmon_eV": 12.29, "interband_onset_eV": null, "reflectance_percent": {"450 nm": 47, "550 nm": 48, "633 nm": 47, "650 nm": 47}, "permittivity_at_633_nm": {"ε1": 5.1, "ε2": 17}, "interband_ε2": {"0.5 eV": 21, "0.75 eV": 18, "1 eV": 18, "1.25 eV": 17, "1.5 eV": 19, "2 eV": 17, "3 eV": 10, "5 eV": 6.9}, "colour_CIELAB": {"L*": 75, "a*": -2, "b*": 2, "C*": 3}, "sunlight_absorbed_by_an_opaque_piece_percent": 52, "daylight_through_a_10_nm_film_percent": 27, "width_of_hyperbolic_range_eV": 0.0, "absorption_of_a_small_sphere_in_water_um2_per_um3": {"400 to 700 nm": 17, "700 to 1350 nm": 5.7}, "mean_interband_ε2_from_800_to_2500_nm": 18}, "ground_state": {"method": "r²SCAN", "program": "dft", "energy_above_hull_meV_per_atom": 0, "magnetic_order": "none"}, "notes_on_the_results": {"notes": ["The free electrons' plasma energy is 2.72 eV (3.2 along b, 2.5 at 14° from a and 2.4 at 14° from c). The plasmon is given for light polarised in the direction in which the crystal conducts best. That polarisation's ε₁ first rises through zero at 0.87 eV, but with an ε₂ of 16 that is too damped to count as a plasmon. The lowest zero that is sharp, or has little loss, is the plasmon at 12.29 eV.", "For light polarised in the direction in which the crystal conducts best, the ε₂ of the transitions between bands is already over 1 at 0.3 eV, the lowest energy that is looked at, so no onset is given. A clear window, in which it stays under 1 just above the plasmon, is looked for only where the plasmon lies under 5 eV.", "At 633 nm, by axis, ε is 1.6 + 17i along c, 6.6 + 21i perpendicular to the bc plane and 7.1 + 13i along b. Depending on the polarisation, the reflectance runs from 40 to 50%, a contrast of 10 points.", "The absorption of a small sphere of it in water has no strong, clear peak between 0.5 and 5 eV, but rises to 73 μm² per μm³ by 5 eV. The sphere's plasmon needs ε₁ near −3.5 and a small ε₂.", "From 2.32 eV to 3.13 eV, ε₁ is negative for one polarisation and positive for another, and that is the widest of several such stretches. But to count as hyperbolic it has to be larger in size than ε₂ in both, and no such range is 0.05 eV wide. Within that stretch it comes nearest at 2.80 eV, where ε is −2.8 + 11i nearly perpendicular to the bc plane and 3.2 + 12i along b."]}, "run_times": {"this_property": ["r²SCAN single point with independent-particle optics (10 atoms, 240 k-points, 120-point k-mesh for the optics, 186 bands, k·p interpolation between the k-points): 61 s on 16 vCPUs (AMD EPYC)."]}}